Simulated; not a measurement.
{"formula": "AuInSn", "space_group": "P4_2/mmc", "property": "orbital make-up of the electronic states", "method": {"name": "r²SCAN, with Löwdin's projections of the states", "program": "our DFT code", "known_error": "In our tests on 61 crystals, our DFT code and VASP agreed within 0.05 eV on a centre and 1 point on a share nine times in ten, but another choice of orbitals often changes a share by 10 to 60% of itself, and typically moves a centre by 0.1 eV, or by 0.3 for an early metal's d and 0.7 for a metal's p."}, "notes": ["Our DFT code projects the states on free atoms' orbitals, made orthogonal by Löwdin's method, and our own script averages over energy, so counts and shares are approximate.", "A shell's centre is the mean energy of the middle 80% of its filled states, over all its element's atoms, and its marks are the means around their 10% and 90% points. Its count includes its share of the bonds, so a formally empty shell has one too.", "Energies are from the Fermi level, and states are counted down to −12 eV, or −17 for In 5s, In 5p, Sn 5s and Sn 5p. A shell may have gaps between its marks, so its centre is a mean and needn't be a level. Weight in a distant band can pull a mark far out, and the centre too.", "Densities of states are of both spins, and are converged to about 5%, except beside narrow peaks and in dips. Those at the Fermi level are averaged over about 0.1 eV, so beside a steep edge they take in its tail.", "The rest of the states lies in shells that aren't named, such as most elements' outer s, or in no orbital, as between the atoms. Most metals' empty p shells aren't projected on, so their neighbours' counts and shares take in part of that weight.", "These states are calculated without spin–orbit coupling, which would split Au 5d, In 5p and Sn 5p.", "The remaining notes are on the crystal's structure and ground state.", "r²SCAN puts grey tin, the reference for Sn, about 0.1 eV per atom too far below white tin, the metal (against the real difference in Mehl et al., arXiv:2010.07168). So a metal's formation energy can be about 0.1 eV too high for each Sn atom, as our fit to measured intermetallics also finds, with a wide scatter. That changes its energy above the hull only where elemental Sn is a competing phase."], "structure": {"cell": {"a": 4.705, "c": 6.627}, "sites": [["Au", "2c", 0, 0.5, 0], ["In", "2e", 0, 0, 0.25], ["Sn", "2f", 0.5, 0.5, 0.25]], "relaxed_in": "r²SCAN", "starting_structure": "a calculated one from the Alexandria database"}, "values": {"filled_shells": {"Au 5d": {"electrons_per_atom": 9.6, "centre_eV": -5.48, "lower_mark_eV": -6.5, "upper_mark_eV": -4.2}, "In 5s": {"electrons_per_atom": 1.3, "centre_eV": -5.52, "lower_mark_eV": -8.9, "upper_mark_eV": -1.3}, "In 5p": {"electrons_per_atom": 2.0, "centre_eV": -3.93, "lower_mark_eV": -8.7, "upper_mark_eV": -0.7}, "Sn 5s": {"electrons_per_atom": 1.6, "centre_eV": -7.17, "lower_mark_eV": -10.0, "upper_mark_eV": -1.8}, "Sn 5p": {"electrons_per_atom": 2.5, "centre_eV": -3.65, "lower_mark_eV": -7.5, "upper_mark_eV": -0.8}}, "states_at_the_fermi_level_per_eV_per_atom": 0.34, "mean_states_per_eV_per_atom_in_ranges_from_the_fermi_level": {"−1.5 to 0 eV": 0.33, "−0.3 to 0 eV": 0.32, "0 to 0.3 eV": 0.37, "0 to 1.5 eV": 0.4}, "shares_at_the_fermi_level_percent": {"Sn 5p": 33, "In 5p": 30, "In 5s": 11, "Sn 5s": 10, "Au 5d": 9, "the rest": 8}, "states_at_the_fermi_level_per_eV_per_atom_of_its_element": {"Au 5d": 0.091, "In 5s": 0.11, "In 5p": 0.31, "Sn 5s": 0.1, "Sn 5p": 0.34}}, "ground_state": {"method": "r²SCAN", "program": "our DFT code", "energy_above_hull_meV_per_atom": 19, "magnetic_order": "none"}, "notes_on_the_results": {"notes": ["Within 1.5 eV of the Fermi level the density of states, per eV and atom and averaged over about 0.1 eV, is highest (0.50) at +1.20 eV. Within 1.5 eV of the Fermi level it is lowest (0.30) at +0.40 eV."]}, "run_times": {"this_property": ["Our DFT code, r²SCAN single point with density of states (6 atoms, 384 k-points, 1,960-point k-mesh for the density of states): 34 s on 4 vCPUs (AMD EPYC)."]}}